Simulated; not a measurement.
{"formula": "YFe2", "space_group": "I4_1/amd", "property": "Bader charges", "method": {"name": "r²SCAN, with Bader's analysis of the density", "program": "our DFT code", "known_error": "In our tests on over 100 crystals, our DFT code's and VASP's mean charges of an element differed by 0.01 e in the median, and by about 0.3 e at most, in perchlorates, where our DFT code's match a calculation with all the electrons."}, "notes": ["A Bader charge is not an oxidation state: in a salt it's usually smaller, and in an alloy it also counts how the atoms share the space.", "Our own script averages the atoms' charges, and gives any maximum of the density on a bond between two like atoms of a non-metal or metalloid to those atoms.", "Electrons between the atoms, as in an electride, count as an atom's unless the density has a maximum there.", "The remaining notes are on the crystal's structure and ground state.", "r²SCAN puts the magnetic metals Cr, Fe and Co too low in energy beside many of their compounds, so one that has been made can seem unstable, most of all where that element is among its competing phases.", "r²SCAN can give a metal moments that are too large, or that the real one lacks, and can choose the wrong order."], "structure": {"origin_choice": 2, "cell": {"a": 5.268, "c": 7.183}, "sites": [["Y", "4a", 0, 0.75, 0.125], ["Fe", "8d", 0, 0, 0.5]], "relaxed_in": "r²SCAN", "starting_structure": "a calculated one from the Materials Project"}, "values": {"mean_charges_e": {"Y": 1.39, "Fe": -0.69}, "mean_basin_volumes_Å3": {"Y": 15.3, "Fe": 17.3}}, "ground_state": {"method": "r²SCAN", "program": "our DFT code", "energy_above_hull_meV_per_atom": 55, "magnetic_order": "ferrimagnetic"}, "notes_on_the_results": {"notes": ["The remaining notes are on the crystal's structure and ground state.", "The crystal's relaxation began in space group I-4 with 30 atoms in the primitive cell, and ended within 0.03 Å of the higher symmetry of space group I4_1/amd."]}, "run_times": {"this_property": ["Our DFT code, r²SCAN single point with Bader charges (30 atoms, 180 k-points, spin-polarised): 2.4 min on 16 vCPUs (AMD EPYC)."]}}